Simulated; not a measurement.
{"formula": "VCr5Ir6", "space_group": "Immm", "property": "plasma frequency and Fermi velocity", "method": {"name": "r²SCAN", "program": "The DFT code and BoltzTraP2 26.3.1", "known_error": "In our tests on 28 metals, its plasma frequencies missed the measured ones by 13% in the median and were mostly too high, most of all in the magnets Fe and FeSn, at 1.7 and 2.6 times the measured."}, "notes": ["BoltzTraP2 interpolated the bands from 14484 irreducible k-points. The sums over the Fermi surface are at 300 K, without spin–orbit coupling. The plasma frequency is Drude's, unscreened. All electrons are taken to have one mean free path λ, which isn't calculated. Correlations that make electrons heavier are left out.", "These are the figures of the magnetic order that is given, and can change much with that order.", "The remaining notes are on the crystal's structure and ground state.", "r²SCAN puts the magnetic metals Cr, Fe and Co too low in energy beside many of their compounds, so one that has been made can seem unstable, most of all where that element is among its competing phases.", "r²SCAN can give a metal moments that are too large, or that the real one lacks, and can choose the wrong order.", "r²SCAN's large moments on Cr made several metals' volumes over 5% too large in our tests."], "values": {"plasma_frequency_eV": 3.68, "rms_fermi_velocity_1e5_m_per_s": 2.79, "resistivity_times_mean_free_path_1e-16_ohm_m2": 11.3, "lowest_plasma_frequency_eV": 3.1, "highest_plasma_frequency_eV": 4.46, "resistivity_times_mean_free_path_along_best_axis_1e-16_ohm_m2": 7.8, "resistivity_times_mean_free_path_along_worst_axis_1e-16_ohm_m2": 17.1}, "structure": {"cell": {"a": 3.875, "b": 7.276, "c": 11.607}, "sites": [["V", "2a", 0, 0, 0], ["Cr", "2d", 0.5, 0, 0.5], ["Cr", "4i", 0, 0, 0.3386], ["Cr", "4j", 0.5, 0, 0.1761], ["Ir", "4h", 0, 0.2639, 0.5], ["Ir", "8l", 0, 0.2426, 0.1662]], "relaxed_in": "r²SCAN", "starting_structure": "a calculated one from the Alexandria database"}, "ground_state": {"method": "r²SCAN", "program": "dft", "energy_above_hull_meV_per_atom": 2, "magnetic_order": "antiferromagnetic"}, "notes_on_the_results": {"notes": ["The plasma frequency is 4.46 eV along a, 3.32 along b and 3.10 along c, with a root mean square of 3.68. On their own k-mesh, these sums have 0.90 states per eV and atom at the Fermi level.", "The resistivity times λ is 7.80 × 10⁻¹⁶ Ω m² along a, 12.6 along b and 17.1 along c, with a harmonic mean of 11.3."]}, "run_times": {"this_property": ["r²SCAN single point with band energies, 101 runs (24 atoms, 270 k-points, spin-polarised): from 46 s (bands at 50 k-points) to 5.5 min (bands at 269 k-points) on 16 vCPUs, summing to 3.1 h.", "BoltzTraP2, band interpolation and Boltzmann transport, 5 runs (24 atoms, 42 bands): from 6 s (132 irreducible k-points) to 33 s (1,938 irreducible k-points) on 4 vCPUs (AMD EPYC), summing to 66 s.", "BoltzTraP2, band interpolation and Boltzmann transport, 2 runs (24 atoms, 42 bands): 2.8 min (5,304 irreducible k-points) and 18 min (14,484 irreducible k-points) on 32 vCPUs.", "Together these used 60 vCPU-hours."]}}